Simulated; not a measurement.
{"formula": "PdBiSb", "space_group": "P2_13", "property": "plasma frequency and Fermi velocity", "method": {"name": "r²SCAN", "program": "The DFT code and BoltzTraP2 26.3.1", "known_error": "In our tests on 28 metals, its plasma frequencies missed the measured ones by 13% in the median and were mostly too high, most of all in the magnets Fe and FeSn, at 1.7 and 2.6 times the measured."}, "notes": ["BoltzTraP2 interpolated the bands from 791 irreducible k-points. The sums over the Fermi surface are at 300 K, without spin–orbit coupling. The plasma frequency is Drude's, unscreened. All electrons are taken to have one mean free path λ, which isn't calculated. Correlations that make electrons heavier are left out."], "caution": "The crystal's structure or ground state is in some doubt; see the notes after the results.", "values": {"plasma_frequency_eV": 3.23, "rms_fermi_velocity_1e5_m_per_s": 5.4, "resistivity_times_mean_free_path_1e-16_ohm_m2": 27.5}, "structure": {"cell": {"a": 6.653}, "sites": [["Pd", "4a", 0.2589, 0.2589, 0.2589], ["Bi", "4a", 0.6205, 0.6205, 0.6205], ["Sb", "4a", 0.8771, 0.8771, 0.8771]], "relaxed_in": "r²SCAN", "starting_structure": "a calculated one from the Open Quantum Materials Database"}, "ground_state": {"method": "r²SCAN", "program": "dft", "energy_above_hull_meV_per_atom": 25, "magnetic_order": "none"}, "notes_on_the_results": {"notes": ["On their own k-mesh, these sums have 0.34 states per eV and atom at the Fermi level.", "The remaining notes are on the crystal's structure and ground state.", "Learned potentials relaxed some other structures of this formula and put them higher, and DFT didn't calculate them, so one may still be lower."]}, "run_times": {"this_property": ["r²SCAN single point with band energies (12 atoms, 250 k-points, bands at 22 k-points): 41 s on 4 vCPUs (Intel Xeon).", "r²SCAN single point with band energies, 8 runs (12 atoms, 250 k-points): from 11 s (bands at 48 k-points) to 98 s (bands at 791 k-points) on 16 vCPUs, summing to 7.6 min.", "BoltzTraP2, band interpolation and Boltzmann transport, 5 runs (12 atoms, 6 bands): from 3 s (22 irreducible k-points) to 9 s (791 irreducible k-points) on 4 vCPUs (AMD EPYC), summing to 25 s.", "Together these used 2.1 vCPU-hours."]}}